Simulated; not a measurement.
{"formula": "InP", "crystal": "InP", "space_group": "F-43m", "property": "how much a point defect lowers the lattice thermal conductivity", "of": {"defect": "B on P's site", "site": "4c (0.25, 0.25, 0.25)", "charge": -1, "unpaired_electrons": 1, "masses_amu": {"B": 10.8, "P": 31.0}, "1e20_per_cm3_as_percent_of_the_atoms": 0.26}, "method": {"programs": "VASP 6.6.1, with our own scripts for the relaxations and force constants", "steps": ["The defect's spin and starting structure were taken from a separate search of ours in VASP, among several structures.", "The aim was to relax it in r²SCAN in supercells of 64 and 216 sites, and in HSE06 and PBEsol in 64, in a uniform background charge, and to take its force constants from moving the nearby atoms by ±0.02 Å, for its scattering of phonons. The runs have a cutoff of 420 eV and one k-point, away from Γ, but for r²SCAN's relaxation in the small supercell, which has 4 symmetric ones."], "sites_in_the_supercells": {"small": 64, "large": 216}}, "no_result": "Its force constants in r²SCAN, in the small supercell, leave one distortion unstable, but relaxing along that gained under 1 meV. So either its well is too flat for these force constants to resolve, or the single k-point has softened it, and no harmonic scattering rates can be given.", "structure": {"host": {"cell_in_Å": {"r²SCAN": {"a": 5.947}, "HSE06": {"a": 5.922}, "PBEsol": {"a": 5.932}}, "sites_in_r²SCAN": [["In", "4a", 0.0, 0.0, 0.0], ["P", "4c", 0.25, 0.25, 0.25]], "starting_structure": "a measured one from the Crystallography Open Database"}}, "notes": ["VASP prints its BRMIX warning once in a charged cell's first, rough run, since that starts from neutral atoms' density. That one is harmless."], "run_times": ["r²SCAN relaxation in VASP, 3 runs (64 atoms): 366 to 1,648 s each on 32 vCPUs (AMD EPYC).", "r²SCAN relaxation in VASP, 2 runs (64 atoms): 121 to 172 s each on 16 vCPUs (AMD EPYC).", "r²SCAN force constants in VASP, 3 runs (64 atoms): 989 to 1,993 s each on 16 vCPUs (AMD EPYC, Intel Xeon).", "the change in the force constants, and the supercell's stability: 1 s on 4 vCPUs (Intel Xeon)."]}